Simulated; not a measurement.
{"formula": "Cs3KTl2Br6", "space_group": "C2/m", "property": "relaxed structure and formation energy", "method": {"name": "r²SCAN+rVV10", "program": "our DFT code"}, "notes": ["A learned potential took the relaxation's first steps, and DFT finished it. No distortion of lower symmetry was looked for, except any that an order of spins or orbitals brings, so the crystal may be unstable against one.", "The values with spin–orbit coupling rest on a further run, with no atom moved. All the others leave it out. In our tests on six compounds, our DFT code and VASP differed by 0.01 eV per atom on average in the coupling's effect on the formation energy.", "The hull is built from a list of measured and predicted phases of these elements, in the same method. Most of those were relaxed by a learned potential and then loosely by DFT, which in a few left the potential's cell as it was.", "Without spin–orbit coupling, which lowers free atoms of Tl, Pb, Bi and Po, the cohesive energy is too high.", "A label such as Cs1 counts that element's sites, in the structure's order.", "The formation energy is relative to bcc Cs, bcc K, hcp Tl and solid Br₂.", "Our list of phases has no other structure of this formula, so none was compared.", "Without spin–orbit coupling, the gap in r²SCAN+rVV10 of a halide of Tl or Pb is typically about 10% too narrow.", "With spin–orbit coupling a gap in r²SCAN+rVV10 is usually too narrow, so it needn't be nearer the real one than the gap without."], "structure": {"cell": {"a": 8.433, "b": 14.591, "c": 8.456, "beta": 109.38}, "sites": [["Cs", "2a", 0, 0, 0], ["Cs", "4g", 0, 0.3306, 0], ["K", "2d", 0, 0.5, 0.5], ["Tl", "4h", 0, 0.1658, 0.5], ["Br", "4i", 0.2463, 0, 0.7266], ["Br", "8j", 0.2388, 0.3352, 0.7229]], "relaxed_in": "r²SCAN+rVV10", "before_relaxation": {"source": "a calculated one from the Alexandria database", "space_group": "C2/m", "cell": {"a": 8.635, "b": 14.954, "c": 8.628, "beta": 109.45}, "sites": [["Cs", "2a", 0, 0, 0], ["Cs", "4g", 0, 0.3317, 0], ["K", "2d", 0, 0.5, 0.5], ["Tl", "4h", 0, 0.166, 0.5], ["Br", "4i", 0.245, 0, 0.7282], ["Br", "8j", 0.2409, 0.3345, 0.7261]]}}, "values": {"formation_energy_eV_per_atom": -1.637, "energy_above_hull_meV_per_atom": 41, "cohesive_energy_eV_per_atom": 3.04, "band_gap_eV": 3.86, "gap_is_direct": false, "least_direct_gap_eV": 3.88, "density_g_per_cm3": 4.49, "volume_Å3_per_atom": 40.9, "magnetic_order": "none", "formation_energy_with_spin_orbit_eV_per_atom": -1.607, "band_gap_with_spin_orbit_eV": 3.63, "least_direct_gap_with_spin_orbit_eV": 3.65, "dimensions_of_bonding": 3, "is_polar": false, "nearest_neighbours_Å": {"K–Br": 3.3, "Tl–Br": 3.34, "Cs–Br": 3.56}, "neighbours": {"Cs1": "6 Br (4 at 3.56 and 2 at 3.58 Å) [CsBr₆ octahedron, angles 85 to 95°]", "Cs2": "6 Br (2 at 3.56 and 4 at 3.57 Å) [CsBr₆ octahedron, angles 85 to 95°]", "K": "6 Br (4 at 3.30 and 2 at 3.31 Å) [KBr₆ octahedron, angles 86 to 94°]", "Tl": "6 Br (2 at 3.34 and 4 at 3.35 Å) [TlBr₆ octahedron, angles 85 to 94°]", "Br1": "1 K at 3.31 Å, 2 Tl at 3.35 Å and 3 Cs (2 at 3.57 and 1 at 3.58 Å)", "Br2": "1 K at 3.30 Å, 2 Tl at 3.34 and 3.35 Å and 3 Cs (2 at 3.56 and 1 at 3.57 Å)"}, "lowest_mixture_of_other_formulas": [{"formula": "CsBr", "space_group": "Pm-3m", "share_of_atoms": 0.5, "formation_energy_eV_per_atom": -2.06, "structure_is_from": "the Materials Project"}, {"formula": "TlBr", "space_group": "Pm-3m", "share_of_atoms": 0.333, "formation_energy_eV_per_atom": -0.954, "structure_is_from": "the Materials Project"}, {"formula": "KBr", "space_group": "Fm-3m", "share_of_atoms": 0.167, "formation_energy_eV_per_atom": -1.979, "structure_is_from": "the Materials Project"}], "energy_above_that_mixture_meV_per_atom": 41}, "notes_on_the_results": {"notes": ["Through its 6 Br, Tl shares edges with 3 Tl. That count leaves out Cs and K.", "No moments survive from a start with parallel spins.", "The band gap is indirect, from a point near k = (0.1, 0, −0.21) to the zone-boundary point k = (0, 0, 0.5). At their nearest, the two edges' k-points lie 0.26 Å⁻¹ apart. The least direct gap lies at the zone-boundary point k = (0, 0, 0.5). Here k is in the reciprocal axes of the conventional cell."], "on_the_method": {"known_error": "On compounds with a large volume per atom in our tests, it missed measured formation enthalpies by 0.06 eV per atom and volumes by 1.7% on average. Its competing phases and elements may have used any of our builds. Put on one zero, their energies agreed within 0.13 meV per atom in nine of ten, but about one magnetic run in fifty ended in another state."}}, "run_times": {"relaxation_and_ground_state": ["The learned potential PET-MAD, first guess at the structure, which DFT may not use (12 atoms): 14 s on 4 vCPUs (AMD EPYC).", "Our DFT code, r²SCAN+rVV10 single point, 2 runs (12 atoms): 13 s (16 k-points) and 36 s (3×3×3 k-mesh, spin-polarised) on 4 vCPUs (Intel Xeon).", "Our DFT code, r²SCAN+rVV10 relaxation, 2 runs (12 atoms): 32 s (84 k-points, 2 steps) and 36 s (3×3×3 k-mesh, 6 steps) on 16 vCPUs (Intel Xeon).", "Our DFT code, r²SCAN+rVV10 single point with band energies, 2 runs (12 atoms, 3×3×3 k-mesh): 8 s (bands at 25 k-points) and 12 s (bands at 51 k-points) on 16 vCPUs (Intel Xeon).", "Our DFT code, r²SCAN+rVV10 single point with band energies (12 atoms, 3×3×3 k-mesh, bands at 10 k-points): 19 s on 4 vCPUs (Intel Xeon).", "Our DFT code, r²SCAN+rVV10+SOC single point with band energies, 2 runs (12 atoms, 16 k-points): 18 s (bands at 12 k-points) and 30 s (with a search for the band edges over many further k-points) on 16 vCPUs (Intel Xeon).", "Together these used 42 vCPU-minutes."]}}